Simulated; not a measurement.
{"material": "A free film of cubic P-43m (the rhombohedral R3m phase before any strain) ZrO2 with (111) faces, 4 layers of cations thick, at its crystal's own lattice, bare", "series": ["A free film of ZrO2 with faces that come from the fluorite cube's {111}, 4 layers of cations thick, at its crystal's own lattice, bare. What changes is the phase and its face.", "A free film of cubic P-43m (the rhombohedral R3m phase before any strain) ZrO2 with (111) faces, at its crystal's own lattice, bare. What changes is the thickness.", "A free film of a compound in the phase cubic P-43m (the rhombohedral R3m phase before any strain) with (111) faces, 4 layers of cations thick, at its crystal's own lattice, bare. What changes is the compound."], "method": "Plane-wave PAW DFT in VASP 6.6.1, with static nuclei and a 600 eV cutoff, on a neutral periodic film of Zr16O32 with 14 Å of vacuum and a dipole correction. It was cut from the crystal's r²SCAN+rVV10 structure (indexed on a cell of 5.104, 5.104 and 5.104 Å at 90.0°, 90.0° and 90.0°), with a face of 7.218 × 7.218 Å at 60.0°. Energies are on a 1×2 k-mesh that is shifted off Γ. Levels are on a 2×2 one with Γ, which can miss a band's edge, and so are HSE06's energies, as differences from r²SCAN+rVV10's. One-shot HSE06 is HSE06's energy and levels on r²SCAN+rVV10's orbitals, without self-consistency. There is no vibrational energy, substrate or electrode. The learned potential PET-MAD, with an electrostatic term of ours, relaxed 510 arrangements of a face on 1 cut between the layers of cations, with the inside held, and then 28 whole films. With its steps, r²SCAN+rVV10 relaxed 3 structures, and this is the lowest that keeps the phase. The others ended -0.16 and -0.17 eV from it. No larger cell was searched, and no other phase unless the film fell into it. It was held to the symmetry that it was cut with. The other functionals' values are single points on that structure and on its crystal's. By our own marks, a film keeps its phase if at most a twentieth of its middle layers' bonds break, as few are new, and as vectors they lie within 0.11 Å of the crystal's on average. A bond that moves by over 1.2 Å counts as broken.", "known_errors": ["r²SCAN+rVV10's bare surface energies, as means over Wulff shapes, against 17 measured on oxides, nearly all by calorimetry on powders: 28% off on average (our mark is 25%), and 7 are too large in size; the changes between them are 79% off (mark 50%), and 37 of 49 go the right way. This missed our marks. The measurements disagree too: monoclinic ZrO2 has 3.45 J/m² by its heat of solution (Radha et al., 2009), and 1.93 by that of adsorbing water (Drazin and Castro, 2015).", "r²SCAN+rVV10's shifts of the outer atoms, against 18 from diffraction on TiO2, Al2O3, MgO and ZnO: 64% off on average (our mark is 40%), and 12 are too large in size; 16 of 18 have the right sign. This missed our marks.", "The crystals' ionisation energies in HSE06, one-shot or self-consistent, against 9 from photoemission on oxides and GaN: 7% off on average (our mark is 10%), and 3 are too large in size; the changes between them are 71% off (mark 50%), and 24 of 27 go the right way. This missed our marks.", "A search with twice the effort, from another seed, found a lower form, by over 0.02 J/m², in 0 of 40 bare films that keep their phase. The largest gain was 0.00 J/m², or 0% of their mean surface energy.", "The records give the forms so found, but a film with no such start may have missed as much.", "In PBEsol, Quantum ESPRESSO's energies for each area differ from VASP's by 1.1% on average, in 82 of our bare films.", "On average over the 319 of our bare ZrO2 films that had both, one-shot HSE06 differs from self-consistent HSE06 by 0.2% in the energy for each area, +0.05 eV (+0.6%) in the ionisation energy and +0.12 eV (+2.4%) in the gap."], "thickness_at_the_crystal's_density_nm": 1.18, "r²SCAN+rVV10_phase": "Of the 96 bonds that its middle has as cut, it has broken 0, and it has made 0 new. As vectors they lie 0.05 Å from the crystal's. The coordination there is 7.4. So it keeps its phase, but only while its symmetry is held. Without its symmetry, the lowest film that was found lies 0.17 eV a cell (10 meV per cation) lower in r²SCAN+rVV10, at the same lattice. Of the 96 bonds that that one's middle has as cut, it has broken 0, and it has made 0 new. As vectors they lie 0.20 Å from the crystal's. The coordination there is 7.1. So it has left its phase, as it was cut. Of the compound's crystals that we calculated, each turned and strained to fit, the nearest to its middle is tetragonal (P4₂/nmc), with the atoms a root-mean-square 0.06 Å off, and the next is cubic P-43m (the rhombohedral R3m phase before any strain), at 0.16 Å.", "energies": {"about": "The film's energy over that of its crystal, for the area of its two faces, so it's their mean.", "surface_energy_J_per_m2": {"r²SCAN+rVV10": 1.39, "r²SCAN": 1.163, "PBEsol": 1.132, "LDA": 1.364, "one-shot HSE06": 1.086, "HSE06": 1.085, "spread_as_percent_of_the_main_value": 22}, "the_compound's_usual_phase": "monoclinic (P2₁/c)", "the_film's_energy_over_that_phase's_crystal_meV_per_cation": {"r²SCAN+rVV10": 577.8, "r²SCAN": 521.4, "PBEsol": 498.5, "LDA": 545.1, "one-shot HSE06": 508.9, "HSE06": 505.9}, "its_own_crystal's_part_of_that_meV_per_cation": {"r²SCAN+rVV10": 88.4, "r²SCAN": 112.2, "PBEsol": 100.1, "LDA": 65.1, "one-shot HSE06": 126.6, "HSE06": 124.0}}, "r²SCAN+rVV10_stress": {"about": "The film's stress beyond its crystal's, as the mean of its two faces. It's positive where a face would shrink, and x is along the cell's first axis.", "surface_stress_N_per_m": {"xx": 5.24, "yy": 5.24, "xy": 0.0}}, "levels_eV": {"the_top's_vacuum_over_the_bottom's": {"r²SCAN+rVV10": 0.06, "r²SCAN": 0.06, "PBEsol": 0.06, "LDA": 0.06, "HSE06": 0.06}, "about_the_edges": "Against the vacuum beside each face. The film's own edges are its last filled and first empty levels, wherever in the film they lie. The crystal's edges are those of the bulk, placed by the mean potential at the middle layers' cations, so they leave out surface states and confinement.", "the_film's_own_edges": {"r²SCAN+rVV10": {"top": {"ionisation_energy": 7.04, "electron_affinity": 2.89}, "bottom": {"ionisation_energy": 6.98, "electron_affinity": 2.83}, "gap": 4.15}, "one-shot HSE06": {"top": {"ionisation_energy": 7.79, "electron_affinity": 2.39}, "bottom": {"ionisation_energy": 7.73, "electron_affinity": 2.33}, "gap": 5.4}, "HSE06": {"top": {"ionisation_energy": 7.73, "electron_affinity": 2.43}, "bottom": {"ionisation_energy": 7.67, "electron_affinity": 2.38}, "gap": 5.29}}, "the_crystal's_edges": {"r²SCAN+rVV10": {"top": {"ionisation_energy": 7.64, "electron_affinity": 3.02}, "bottom": {"ionisation_energy": 7.57, "electron_affinity": 2.95}, "gap": 4.62}, "one-shot HSE06": {"top": {"ionisation_energy": 8.36, "electron_affinity": 2.51}, "bottom": {"ionisation_energy": 8.3, "electron_affinity": 2.45}, "gap": 5.85}, "HSE06": {"top": {"ionisation_energy": 8.33, "electron_affinity": 2.55}, "bottom": {"ionisation_energy": 8.27, "electron_affinity": 2.49}, "gap": 5.78}}}, "r²SCAN+rVV10_structure": {"about": "Coordinations are Hoppe's effective ones, with their weighted bond lengths. An anion's charge is Bader's, with its hydrogens'. A face's anions are those down to 1.2 Å under its outer layer of cations.", "space_group_within_0.05_A": "P3m1", "its_cut_leaves_two_like_faces": false, "the_crystal": {"coordination": 7.2, "bond_A": 2.178, "bader_charge_e": 2.7, "anions": ["8 O on 4 cations at 2.22 Å, -1.35 e"]}, "layers_of_cations_from_the_top": {"coordination": [6.5, 7.4, 7.4, 6.4], "bond_A": [2.182, 2.178, 2.179, 2.179], "bader_charge_e": [2.68, 2.7, 2.7, 2.68]}, "spacings_between_them_A": [2.896, 2.95, 2.895], "their_changes_from_the_crystal's_percent": [-1.7, 0.1, -1.8], "each_face's_anions_and_any_foreign_ones_inside": {"top": ["4 O on 3 cations at 2.23 Å, -1.35 e", "4 O on 4 cations at 2.20 Å, -1.34 e"], "bottom": ["4 O on 3 cations at 2.23 Å, -1.34 e", "4 O on 4 cations at 2.20 Å, -1.34 e"]}, "cell_A": [[7.218, 0.0, 0.0], [3.609, 6.251, 0.0], [0.0, 0.0, 24.5]], "fractional_positions": {"O": "0.0000 0.0000 0.7137; 0.4907 0.4907 0.7067; 0.4907 0.0187 0.7067; 0.0187 0.4907 0.7067; 0.6667 0.6667 0.6542; 0.1521 0.1521 0.6436; 0.1521 0.6957 0.6436; 0.6957 0.1521 0.6436; 0.3333 0.3333 0.5954; 0.8217 0.8217 0.5868; 0.8217 0.3566 0.5868; 0.3566 0.8217 0.5868; 0.0000 0.0000 0.5365; 0.4849 0.4849 0.5257; 0.4849 0.0303 0.5257; 0.0303 0.4849 0.5257; 0.6667 0.6667 0.4750; 0.1554 0.1554 0.4656; 0.1554 0.6891 0.4656; 0.6891 0.1554 0.4656; 0.3333 0.3333 0.4148; 0.8183 0.8183 0.4052; 0.8183 0.3634 0.4052; 0.3634 0.8183 0.4052; 0.0000 0.0000 0.3564; 0.4881 0.4881 0.3481; 0.4881 0.0239 0.3481; 0.0239 0.4881 0.3481; 0.6667 0.6667 0.2930; 0.1531 0.1531 0.2863; 0.1531 0.6938 0.2863; 0.6938 0.1531 0.2863", "Zr": "0.3333 0.3333 0.6798; 0.3280 0.8360 0.6756; 0.8360 0.3280 0.6756; 0.8360 0.8360 0.6756; 0.6667 0.6667 0.5599; 0.6635 0.1682 0.5580; 0.1682 0.6635 0.5580; 0.1682 0.1682 0.5580; 0.0000 0.0000 0.4395; 0.9978 0.5011 0.4376; 0.5011 0.9978 0.4376; 0.5011 0.5011 0.4376; 0.3333 0.3333 0.3227; 0.3273 0.8364 0.3190; 0.8364 0.3273 0.3190; 0.8364 0.8364 0.3190"}}, "run_times": ["a crystal's r²SCAN+rVV10 relaxation in VASP, with steps from PET-MAD, 2 runs (12 atoms): 330 to 446 s each on 8 vCPUs (Intel Xeon).", "a search of the faces with the learned potential PET-MAD, 2 runs (48 atoms): 442 to 830 s each on 16 vCPUs (AMD EPYC).", "a film's r²SCAN+rVV10 relaxation in VASP, with steps from PET-MAD, 3 runs (48 atoms): 758 to 1,606 s each on 16 vCPUs (AMD EPYC, Intel Xeon).", "a film's single points in VASP, in r²SCAN+rVV10, r²SCAN, PBEsol and the LDA, with Bader's charges by critic2 (48 atoms): 733 s on 16 vCPUs (AMD EPYC).", "a film's one-shot HSE06 single point in VASP, after one in r²SCAN+rVV10 (48 atoms): 1,690 s on 16 vCPUs (Intel Xeon).", "a film's HSE06 single point in VASP, after one in r²SCAN+rVV10 (48 atoms): 4,701 s on 32 vCPUs (Intel Xeon).", "a crystal's single points in VASP, in r²SCAN+rVV10, r²SCAN, PBEsol and the LDA, with Bader's charges by critic2 (12 atoms): 207 s on 8 vCPUs (AMD EPYC).", "a crystal's one-shot HSE06 single point in VASP, after one in r²SCAN+rVV10, 3 runs (12 atoms): 183 to 274 s each on 8 vCPUs (AMD EPYC).", "a crystal's HSE06 single point in VASP, after one in r²SCAN+rVV10, 3 runs (12 atoms): 1,017 to 1,148 s each on 32 vCPUs (AMD EPYC, Intel Xeon).", "a crystal's single points in VASP, in r²SCAN+rVV10, r²SCAN, PBEsol and the LDA, with Bader's charges by critic2, 2 runs (12 atoms): 179 to 196 s each on 16 vCPUs (AMD EPYC).", "a crystal's r²SCAN+rVV10 relaxation in VASP, with steps from PET-MAD, 10 runs (12 to 24 atoms): 274 to 1,537 s each on 16 vCPUs (AMD EPYC, Intel Xeon)."]}